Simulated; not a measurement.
{"formula": "Ba5InAl5", "space_group": "P-6m2", "property": "electric field gradients and quadrupole couplings", "method": {"name": "r²SCAN", "program": "dft", "known_error": "In our tests on 74 crystals, none a known magnet or with a U, 83 quadrupole couplings lay typically 10% from the measured ones, but small ones can be far off, and in four salts with nearly degenerate d orbitals Fe's Mössbauer splittings were mostly 1.6 to 3 times too large."}, "notes": ["The gradients are for atoms at rest. Vzz is the tensor's principal value of largest size. A coupling is the size of eQVzz/h, for the isotope's tabulated quadrupole moment Q (Stone, IAEA, INDC(NDS)-0833, 2021). A site's number counts its element's sites in the structure's order.", "Spin–orbit coupling is left out, which can move the gradients at and beside In. In our tests it moved some heavy elements' by next to nothing, and Bi's in Bi₂Se₃ by over half.", "The gradients are those of the magnetic state, whose order, uneven filling of the orbitals or slight distortion can give a site a gradient or an asymmetry that the structure's symmetry forbids. Where it makes a site's atoms differ, the largest is given. An NQR line leaves out the hyperfine field of that order, which would split it.", "The remaining notes are on the crystal's structure and ground state.", "r²SCAN can give a metal moments that are too large, or that the real one lacks, and can choose the wrong order."], "caution": "Some of these results are doubtful; see the notes after them.", "structure": {"cell": {"a": 6.073, "c": 11.383}, "sites": [["Ba", "1a", 0, 0, 0], ["Ba", "2h", "1/3", "2/3", 0.3321], ["Ba", "2i", "2/3", "1/3", 0.2066], ["In", "1c", "1/3", "2/3", 0], ["Al", "2g", 0, 0, 0.326], ["Al", "3k", 0.8229, 0.1771, 0.5]], "relaxed_in": "r²SCAN", "starting_structure": "a calculated one, made by putting other elements into a structure from the Materials Project or the Crystallography Open Database and relaxing it with the learned potential PET-OMat"}, "values": {"sites": {"Ba1": {"Vzz_1e21_V_per_m2": -5.98, "asymmetry": 0.0, "isotope": "137Ba", "quadrupole_coupling_size_MHz": 34.1, "highest_NQR_line_MHz": 17.1}, "Ba2": {"Vzz_1e21_V_per_m2": 1.55, "asymmetry": 0.0, "isotope": "137Ba", "quadrupole_coupling_size_MHz": 8.86, "highest_NQR_line_MHz": 4.43}, "Ba3": {"Vzz_1e21_V_per_m2": -6.84, "asymmetry": 0.0, "isotope": "137Ba", "quadrupole_coupling_size_MHz": 39.0, "highest_NQR_line_MHz": 19.5}, "In": {"Vzz_1e21_V_per_m2": -4.43, "asymmetry": 0.0, "isotope": "115In", "quadrupole_coupling_size_MHz": 82.6, "highest_NQR_line_MHz": 13.8}, "Al1": {"Vzz_1e21_V_per_m2": -0.47, "asymmetry": 0.0, "Vzz_axis": "along c", "isotope": "27Al", "quadrupole_coupling_size_MHz": 1.66, "highest_NQR_line_MHz": 0.497}, "Al2": {"Vzz_1e21_V_per_m2": -1.23, "asymmetry": 0.36, "Vzz_axis": "along c", "isotope": "27Al", "quadrupole_coupling_size_MHz": 4.35, "highest_NQR_line_MHz": 1.27}}}, "ground_state": {"method": "r²SCAN", "program": "dft", "energy_above_hull_meV_per_atom": 0, "magnetic_order": "ferromagnetic", "kind_of_order_is_decided_in_this_method": false}, "notes_on_the_results": {"notes": ["By Löwdin's projections, Al1's p orbital along the axis of Vzz holds 0.79 electrons, and the two across it 0.72 each on average; Al2's p orbital along the axis of Vzz holds 0.77 electrons, and the two across it 0.69 each on average. These counts move charge from anions to cations, so they compare only between sites with like neighbours, and to about 0.03 electron. In our tests an imbalance of under 0.2 electron followed the gradient poorly.", "At Ba1, Ba2, Ba3 and In, a coarser mesh of k-points may change the gradient by up to a quarter, or by 0.04 × 10²¹ V/m² where it is small.", "The remaining notes are on the crystal's structure and ground state.", "The magnetic order is undecided, since the lowest states are too close to rank with confidence."]}, "run_times": {"this_property": ["r²SCAN single point with electric field gradients, 2 runs (11 atoms, spin-polarised): 36 s (320 k-points) and 1.9 min (726 k-points) on 16 vCPUs (AMD EPYC).", "r²SCAN single point, 2 runs (11 atoms, 384 k-points, spin-polarised): 54 s each on 16 vCPUs (AMD EPYC).", "Together these used 70 vCPU-minutes."]}}